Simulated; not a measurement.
{"formula": "Sr3(PO4)2", "space_group": "R-3m", "property": "relaxed structure and ground state", "method": {"name": "SCAN", "program": "VASP 6.6.1", "in_general": "The crystal is relaxed with density functional theory in VASP, a plane-wave PAW code, using SCAN, a meta-GGA functional, with spin. DFT starts from a learned potential's guess (PET-MAD or PET-OMat) where that lies near the starting structure, and from the starting structure too where the guess goes far. A few collinear magnetic orders are tried wherever a moment survives, and the relaxation keeps the starting symmetry unless such an order lowers it. All this is at 0 K, for perfectly ordered crystals, without zero-point energy, spin–orbit coupling, a Hubbard U or long-range dispersion forces. VASP gives the energies, forces and stresses, and our own optimiser moves the atoms and the cell, with the stress corrected for the finite cutoff."}, "structure": {"cell": {"a": 5.364, "c": 19.756}, "sites": [["Sr", "3a", 0, 0, 0], ["Sr", "6c", 0, 0, 0.2062], ["P", "6c", 0, 0, 0.4066], ["O", "6c", 0, 0, 0.3293], ["O", "18h", 0.1564, 0.8436, 0.5668]], "relaxed_in": "SCAN", "starting_structure": "a measured one from the Crystallography Open Database", "before_relaxation": {"space_group": "R-3m", "cell": {"a": 5.388, "c": 19.786}, "sites": [["Sr", "3a", 0, 0, 0], ["Sr", "6c", 0, 0, 0.2067], ["P", "6c", 0, 0, 0.4065], ["O", "6c", 0, 0, 0.3284], ["O", "18h", 0.1562, 0.8438, 0.5669]]}}, "values": {"volume_Å3_per_atom": 12.62, "density_g_per_cm3": 4.58, "formation_energy_eV_per_atom": -3.186, "band_gap_eV": 6.34, "least_direct_gap_eV": 6.53, "magnetic_order": "none"}, "measured": ["Measured at 300 K: a = 5.388 Å and c = 19.786 Å (Ji et al., The Journal of Physical Chemistry C, 2015; COD 1529463). The relaxed volume is 1.0% smaller. In the measured cell, the relaxed fractional coordinates put every atom within 0.02 Å of its measured place."], "notes_on_the_results": {"notes": ["Relaxed Sr₃(PO₄)₂: space group R-3m, 13 atoms in the primitive cell, 12.62 Å³ per atom, 4.58 g/cm³", "Neighbours: Sr1 has 12 O (6 at 2.57 and 6 at 3.10 Å). Sr2 has 10 O (1 at 2.43, 3 at 2.67 and 6 at 2.74 Å). P has 4 O (1 at 1.53 and 3 at 1.55 Å). O1 has 1 P at 1.53 Å and 4 Sr (1 at 2.43 and 3 at 3.10 Å). O2 has 1 P at 1.55 Å and 4 Sr (1 at 2.57, 1 at 2.67 and 2 at 2.74 Å). The shortest Sr–P distance is 3.27 Å and Sr–Sr 3.47 Å.", "Formation energy: −3.186 eV per atom, from fcc Sr (space group Fm-3m, ferromagnetic in SCAN, unlike the real metal), black P (space group Cmce; measured enthalpies usually start from red P or else from white P, which lies higher) and O₂ molecules.", "Magnetism: no moments survive from a start with parallel spins.", "Band gap (SCAN): 6.34 eV, indirect, from the zone-boundary point k = (0, 0, 1.5) to Γ. The least direct gap is 6.53 eV, at Γ. Here k is in the reciprocal axes of the conventional cell."]}, "run_times": {"this_calculation": ["VASP, SCAN single point, 2 runs (13 atoms): 2.1 min (36 k-points, spin-polarised, light settings) and 3.5 min (196 k-points) on 4 vCPUs (AMD EPYC).", "The learned potential PET-OMat, finite-difference Hessian to precondition DFT's relaxation (13 atoms): 10 s on 4 vCPUs (Intel Xeon).", "VASP, SCAN relaxation (13 atoms, 36 k-points, 4 steps): 5.4 min on 4 vCPUs (AMD EPYC).", "VASP, SCAN single point with band energies, 2 runs (13 atoms, 108 k-points): 4.7 min (bands at 19 k-points) and 9.0 min (bands at 69 k-points) on 4 vCPUs.", "Together these used 1.7 vCPU-hours."]}}